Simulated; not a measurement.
{"formula": "Ca2Cu3O4Br2", "space_group": "I4/mmm", "property": "relaxed structure and formation energy", "method": {"name": "r²SCAN", "program": "dft", "known_error": "On oxides and halides in our tests, it missed measured formation enthalpies by 0.07 eV per atom and volumes by 1% on average. Its competing phases and elements may have used any of our builds. Put on one zero, their energies agreed within 0.13 meV per atom in nine of ten, but about one magnetic run in fifty ended in another state."}, "notes": ["A learned potential took the relaxation's first steps, and DFT finished it. No distortion of lower symmetry was looked for, except any that an order of spins or orbitals brings, so the crystal may be unstable against one.", "The hull is built from a list of measured and predicted phases of these elements, in the same method. Most of those were relaxed by a learned potential and then loosely by DFT, which in a few left the potential's cell as it was.", "In our tests the cohesive energies of 22 transition metals missed by 0.4 eV per atom on average, and a compound carries its elements' errors in proportion.", "A label such as Cu1 counts that element's sites, in the structure's order.", "The formation energy is relative to fcc Ca, fcc Cu, O₂ molecules and solid Br₂.", "Our list of phases has no other structure of this formula, so none was compared.", "r²SCAN can choose the wrong magnetic order, or give one to a crystal that really has none."], "caution": "Some of these results are doubtful; see the notes after them.", "structure": {"cell": {"a": 5.412, "c": 12.619}, "sites": [["Ca", "4e", 0, 0, 0.3741], ["Cu", "2a", 0, 0, 0], ["Cu", "4c", 0, 0.5, 0], ["O", "8h", 0.2554, 0.2554, 0], ["Br", "4d", 0, 0.5, 0.25]], "relaxed_in": "r²SCAN", "before_relaxation": {"source": "a calculated one from the Open Quantum Materials Database", "space_group": "I4/mmm", "cell": {"a": 5.403, "c": 12.566}, "sites": [["Ca", "4e", 0, 0, 0.3713], ["Cu", "2a", 0, 0, 0], ["Cu", "4c", 0, 0.5, 0], ["O", "8h", 0.2569, 0.2569, 0], ["Br", "4d", 0, 0.5, 0.25]]}}, "values": {"formation_energy_eV_per_atom": -1.629, "energy_above_hull_meV_per_atom": 29, "cohesive_energy_eV_per_atom": 4.35, "band_gap_eV": 0.51, "gap_is_direct": false, "least_direct_gap_eV": 1.4, "density_g_per_cm3": 4.44, "volume_Å3_per_atom": 16.8, "magnetic_order": "ferrimagnetic", "kind_of_order_is_decided_in_this_method": false, "net_moment_μB_per_formula_unit": 1.0, "dimensions_of_bonding": 3, "is_polar": false, "nearest_neighbours_Å": {"Cu–O": 1.91, "Ca–O": 2.45, "Ca–Br": 3.13}, "neighbours": {"Ca": "4 O at 2.45 Å, 4 Br at 3.13 Å and 4 Cu at 3.14 Å [CaO₄Br₄ square antiprism]", "Cu1": "4 O at 1.95 Å [CuO₄ square]", "Cu2": "4 O at 1.91 Å, 2 Cu at 2.71 Å, 4 Ca at 3.14 Å and 2 Br at 3.15 Å", "O": "3 Cu (2 at 1.91 and 1 at 1.95 Å) and 2 Ca at 2.45 Å", "Br": "4 Ca at 3.13 Å and 2 Cu at 3.15 Å"}, "shortest_distances_of_other_pairs_Å": {"Ca–Ca": 3.18}, "lowest_mixture_of_other_formulas": [{"formula": "Ca2CuO2Br2", "space_group": "I4/mmm", "share_of_atoms": 0.636, "formation_energy_eV_per_atom": -2.166, "structure_is_from": "the Materials Project"}, {"formula": "CuO", "space_group": "C2/c", "share_of_atoms": 0.364, "formation_energy_eV_per_atom": -0.771, "structure_is_from": "the Materials Project"}], "energy_above_that_mixture_meV_per_atom": 29}, "notes_on_the_results": {"notes": ["Through its 4 O and 4 Br, Ca shares faces with 1 Ca and 4 Cu, edges with 4 Ca, and corners with 4 Ca and 8 Cu. Through its 4 O, Cu1 shares edges with 4 Cu, and corners with 8 Ca. Through its 4 O and 2 Br, Cu2 shares faces with 4 Ca, edges with 2 Cu, and corners with 4 Ca and 6 Cu (Cu–O/Br–Cu 178 to 180°).", "The magnetic order is undecided, since the lowest states are too close to rank with confidence.", "The gap depends on the order: in r²SCAN and on the same k-points, another state, with opposed spins and no net moment, has a gap that is 0.06 eV narrower.", "The band gap is indirect, from the zone-boundary point k = (0, 0, 1) to the zone-boundary point k = (0.5, 0.5, 0.5). Both edges of the gap belong to the majority spin. The least direct gap within one spin lies at the zone-boundary point k = (0.5, 0, 0.5). Here k is in the reciprocal axes of the conventional cell.", "Without a U, the gap in r²SCAN of a compound with moments on an open d shell can be several times too narrow."]}, "run_times": {"relaxation_and_ground_state": ["The learned potential PET-MAD, first guess at the structure, which DFT may not use (11 atoms): 8 s on 4 vCPUs (Intel Xeon).", "r²SCAN single point, 10 runs: from 8 s (11 atoms, 75 k-points, spin-polarised) to 49 s (22 atoms, 72 k-points, spin-polarised, light settings) on 4 vCPUs (Intel Xeon), summing to 3.8 min.", "r²SCAN single point, 5 runs (spin-polarised): from 8 s (22 atoms, 100 k-points) to 22 s (11 atoms, 512 k-points) on 16 vCPUs, summing to 69 s.", "r²SCAN relaxation, 4 runs (spin-polarised): from 9 s (11 atoms, 200 k-points, 6 steps) to 15 s (11 atoms, 200 k-points, 5 steps) on 16 vCPUs (Intel Xeon), summing to 48 s.", "r²SCAN single point with band energies, 2 runs (11 atoms, 200 k-points, spin-polarised): 11 s (bands at 24 k-points) and 15 s (bands at 117 k-points) on 16 vCPUs (Intel Xeon).", "Together these used 54 vCPU-minutes."]}}